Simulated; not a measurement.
{"formula": "C6H18AsO6P3S6", "space_group": "P-1", "property": "orbital make-up of the electronic states", "method": {"name": "r²SCAN+rVV10, with Löwdin's projections of the states", "program": "our DFT code", "known_error": "In our tests on 61 crystals, our DFT code and VASP agreed within 0.05 eV on a centre and 1 point on a share nine times in ten, but another choice of orbitals often changes a share by 10 to 60% of itself, and typically moves a centre by 0.1 eV, or by 0.3 for an early metal's d and 0.7 for a metal's p."}, "notes": ["Our DFT code projects the states on free atoms' orbitals, made orthogonal by Löwdin's method, and our own script averages over energy, so counts and shares are approximate.", "A shell's centre is the mean energy of the middle 80% of its filled states, over all its element's atoms, and its marks are the means around their 10% and 90% points. Its count includes its share of the bonds, so a formally empty shell has one too.", "What a shell has below the lowest energy that is counted, as in the 2s bands of N, O and F, is left out, so its count can be short.", "Energies are from the valence-band top, and states are counted down to −12 eV, or −17 for As 4s. A shell may have gaps between its marks, so its centre is a mean and needn't be a level. Weight in a distant band can pull a mark far out, and the centre too.", "The shares of the highest filled and the lowest empty state are means over any states that are degenerate with them. Those within 0.3 eV can differ, since a flatter band nearby can outweigh that state.", "The rest of the states lies in shells that aren't named, such as most elements' outer s, or in no orbital, as between the atoms.", "The remaining notes are on the crystal's structure and ground state.", "In a crystal of molecules, the gap in r²SCAN+rVV10 was typically 35 to 45% narrower than by G₀W₀ in our tests."], "values": {"filled_shells": {"C 2p": {"electrons_per_atom": 3.0, "centre_eV": -5.53, "lower_mark_eV": -7.8, "upper_mark_eV": -2.9}, "H 1s": {"electrons_per_atom": 0.6, "centre_eV": -4.9, "lower_mark_eV": -7.8, "upper_mark_eV": -2.3}, "As 4s": {"electrons_per_atom": 1.9, "centre_eV": -9.0, "lower_mark_eV": -14.6, "upper_mark_eV": -0.3}, "As 4p": {"electrons_per_atom": 2.2, "centre_eV": -3.46, "lower_mark_eV": -5.6, "upper_mark_eV": -1.7}, "P 3p": {"electrons_per_atom": 1.4, "centre_eV": -5.24, "lower_mark_eV": -7.9, "upper_mark_eV": -1.6}, "O 2p": {"electrons_per_atom": 4.3, "centre_eV": -4.58, "lower_mark_eV": -7.8, "upper_mark_eV": -1.9}, "S 3p": {"electrons_per_atom": 4.5, "centre_eV": -1.79, "lower_mark_eV": -5.4, "upper_mark_eV": -0.3}}, "shares_within_0.3_eV_of_the_valence_band_top_percent": {"S 3p": 73, "As 4s": 14, "P 3p": 4, "O 2p": 3, "As 4p": 2, "C 2p": 1, "the rest": 4}, "shares_within_0.3_eV_of_the_conduction_band_bottom_percent": {"As 4p": 42, "S 3p": 33, "P 3p": 8, "O 2p": 1, "H 1s": 1, "C 2p": 1, "the rest": 14}, "shares_of_the_highest_filled_state_percent": {"S 3p": 74, "As 4s": 13, "P 3p": 4, "As 4p": 2, "O 2p": 2, "C 2p": 1, "the rest": 3}, "shares_of_the_lowest_empty_state_percent": {"As 4p": 42, "S 3p": 31, "P 3p": 9, "H 1s": 1, "C 2p": 1, "O 2p": 1, "the rest": 14}}, "structure": {"cell": {"a": 8.24, "b": 8.847, "c": 14.244, "alpha": 77.72, "beta": 77.6, "gamma": 86.81}, "sites": [["C", "2i", 0.1582, 0.3915, 0.1906], ["C", "2i", 0.1645, 0.9211, 0.6971], ["C", "2i", 0.1746, 0.5048, 0.5575], ["C", "2i", 0.222, 0.0829, 0.4184], ["C", "2i", 0.2152, 0.0122, 0.0308], ["C", "2i", 0.2165, 0.5636, 0.9344], ["H", "2i", 0.0799, 0.3119, 0.1721], ["H", "2i", 0.0705, 0.4471, 0.6112], ["H", "2i", 0.1172, 0.511, 0.1686], ["H", "2i", 0.0935, 0.0231, 0.6708], ["H", "2i", 0.1163, 0.8179, 0.6834], ["H", "2i", 0.1551, 0.3649, 0.2694], ["H", "2i", 0.1482, 0.1716, 0.4511], ["H", "2i", 0.1577, 0.1269, 0.0266], ["H", "2i", 0.1422, 0.6345, 0.9819], ["H", "2i", 0.1908, 0.4631, 0.4891], ["H", "2i", 0.1667, 0.9377, 0.1014], ["H", "2i", 0.1781, 0.5841, 0.8641], ["H", "2i", 0.204, 0.0902, 0.3439], ["H", "2i", 0.2071, 0.441, 0.9689], ["H", "2i", 0.2884, 0.4855, 0.5858], ["H", "2i", 0.2956, 0.9335, 0.6615], ["H", "2i", 0.3532, 0.0946, 0.4176], ["H", "2i", 0.3499, 0.0207, 0.0189], ["As", "2i", 0.4981, 0.7301, 0.2602], ["P", "2i", 0.2277, 0.0183, 0.8459], ["P", "2i", 0.2511, 0.7826, 0.4558], ["P", "2i", 0.4747, 0.4502, 0.1577], ["O", "2i", 0.133, 0.668, 0.5408], ["O", "2i", 0.1453, 0.8979, 0.8028], ["O", "2i", 0.161, 0.9368, 0.4793], ["O", "2i", 0.1717, 0.9392, 0.9581], ["O", "2i", 0.3233, 0.3691, 0.1363], ["O", "2i", 0.3853, 0.613, 0.9197], ["S", "2i", 0.1527, 0.2334, 0.8106], ["S", "2i", 0.2078, 0.7537, 0.3239], ["S", "2i", 0.4513, 0.685, 0.1112], ["S", "2i", 0.4807, -0.0002, 0.8051], ["S", "2i", 0.4869, 0.7685, 0.4587], ["S", "2i", 0.5033, 0.3968, 0.2937]], "relaxed_in": "r²SCAN+rVV10", "starting_structure": "a measured one from the Crystallography Open Database"}, "ground_state": {"method": "r²SCAN+rVV10", "program": "our DFT code", "energy_above_hull_meV_per_atom": 128, "magnetic_order": "none"}, "notes_on_the_results": {"notes": ["The remaining notes are on the crystal's structure and ground state.", "Its volume ends 8% smaller than in the measured structure from which it began. The calculation leaves out thermal and zero-point expansion."]}, "run_times": {"this_property": ["Our DFT code, r²SCAN+rVV10 single point with density of states (80 atoms, 3×3×3 k-mesh, 196-point k-mesh for the density of states): 7.0 min on 16 vCPUs (Intel Xeon)."]}}